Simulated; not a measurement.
{"formula": "RbPd(SO4)2", "space_group": "P-1", "property": "Bader charges", "method": {"name": "r²SCAN, with Bader's analysis of the density", "program": "our DFT code", "known_error": "In our tests on over 100 crystals, our DFT code's and VASP's mean charges of an element differed by 0.01 e in the median, and by about 0.3 e at most, in perchlorates, where our DFT code's match a calculation with all the electrons."}, "notes": ["Sites are numbered by element in the order of the structure's list, and are given only where an element's atoms differ by 0.05 e or more.", "A Bader charge is not an oxidation state: in a salt it's usually smaller, and in an alloy it also counts how the atoms share the space.", "Our own script averages the atoms' charges, and gives any maximum of the density on a bond between two like atoms of a non-metal or metalloid to those atoms.", "The remaining notes are on the crystal's structure and ground state.", "r²SCAN can choose the wrong magnetic order, or give one to a crystal that really has none."], "caution": "The crystal's structure or ground state is in some doubt; see the notes after the results.", "structure": {"cell": {"a": 4.187, "b": 5.014, "c": 8.917, "alpha": 77.16, "beta": 88.89, "gamma": 74.88}, "sites": [["Rb", "1a", 0, 0, 0], ["Pd", "1g", 0, 0.5, 0.5], ["S", "2i", 0.4562, 0.6221, 0.7343], ["O", "2i", 0.2169, 0.7323, 0.5942], ["O", "2i", 0.2383, 0.5856, 0.3108], ["O", "2i", 0.3206, 0.4573, 0.8612], ["O", "2i", 0.4582, 0.1341, 0.2348]], "relaxed_in": "r²SCAN", "starting_structure": "a calculated one from the Alexandria database"}, "values": {"mean_charges_e": {"Rb": 0.92, "Pd": 1.26, "S": 4.03, "O": -1.28}, "charges_of_unlike_sites_e": {"O1": -1.2, "O2": -1.19, "O3": -1.37, "O4": -1.36}, "mean_basin_volumes_Å3": {"Rb": 25.5, "Pd": 17.8, "S": 3.7, "O": 15.7}}, "ground_state": {"method": "r²SCAN", "program": "our DFT code", "energy_above_hull_meV_per_atom": 37, "magnetic_order": "ferromagnetic", "kind_of_order_is_decided_in_this_method": false}, "notes_on_the_results": {"notes": ["The remaining notes are on the crystal's structure and ground state.", "The crystal lies 37 meV per atom above another structure of this formula, one from OQMD in space group P-1 too but with its atoms arranged differently.", "The magnetic order is undecided, since the lowest states are too close to rank with confidence.", "Without a U, the gap in r²SCAN of a compound with moments on an open d shell can be several times too narrow."]}, "run_times": {"this_property": ["Our DFT code, r²SCAN single point with Bader charges (12 atoms, 224 k-points, spin-polarised): 26 s on 16 vCPUs (AMD EPYC)."]}}